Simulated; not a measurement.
{"formula": "Sc5Ni4Al", "space_group": "P4/mmm", "property": "Bader charges", "method": {"name": "r²SCAN, with Bader's analysis of the density", "program": "our DFT code", "known_error": "In our tests on over 100 crystals, our DFT code's and VASP's mean charges of an element differed by 0.01 e in the median, and by about 0.3 e at most, in perchlorates, where our DFT code's match a calculation with all the electrons."}, "notes": ["Sites are numbered by element in the order of the structure's list, and are given only where an element's atoms differ by 0.05 e or more.", "A Bader charge is not an oxidation state: in a salt it's usually smaller, and in an alloy it also counts how the atoms share the space.", "Our own script averages the atoms' charges, and gives any maximum of the density on a bond between two like atoms of a non-metal or metalloid to those atoms.", "Electrons between the atoms, as in an electride, count as an atom's unless the density has a maximum there."], "structure": {"cell": {"a": 3.161, "c": 16.364}, "sites": [["Sc", "1a", 0, 0, 0], ["Sc", "2g", 0, 0, 0.1923], ["Sc", "2g", 0, 0, 0.3827], ["Ni", "2h", 0.5, 0.5, 0.0963], ["Ni", "2h", 0.5, 0.5, 0.2906], ["Al", "1d", 0.5, 0.5, 0.5]], "relaxed_in": "r²SCAN", "starting_structure": "a calculated one from the Alexandria database"}, "values": {"mean_charges_e": {"Sc": 1.45, "Ni": -1.52, "Al": -1.18}, "charges_of_unlike_sites_e": {"Sc1": 1.49, "Sc2": 1.49, "Sc3": 1.4, "Ni1": -1.49, "Ni2": -1.56}, "mean_basin_volumes_Å3": {"Sc": 11.2, "Ni": 20.7, "Al": 24.9}}, "ground_state": {"method": "r²SCAN", "program": "our DFT code", "energy_above_hull_meV_per_atom": 22, "magnetic_order": "none"}, "run_times": {"this_property": ["Our DFT code, r²SCAN single point with Bader charges (10 atoms, 512 k-points): 28 s on 4 vCPUs (AMD EPYC)."]}}